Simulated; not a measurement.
{"formula": "K3Nd3PaS8", "space_group": "R-3m", "property": "band gap", "method": {"name": "HSE06, without phonons or spin–orbit coupling", "program": "our DFT code", "known_error": "We have no test on such magnets, and in our tests on four magnetic dioxides of actinides HSE06 missed the measured gap by 0.3 eV on average."}, "notes": ["Real 4f levels can lie within the gap, and absorb light below it.", "Spin–orbit coupling, which is left out, splits a partly filled f shell, and may change this gap markedly.", "The remaining notes are on the crystal's structure and ground state.", "Few compounds of Pa have been made, so a missing competing phase is likelier than usual.", "Nd is calculated as trivalent, with its 4f electrons held in the core, so their moment and levels are left out. Its PAW file is pslibrary's, regenerated with an added f projector that was set by agreement with VASP.", "A partly filled 5f shell has several states in r²SCAN, and a calculation can end in one that is up to 0.1 eV per atom above the lowest, with another gap and another ranking of the magnetic orders.", "r²SCAN puts the filled 5f levels of protactinium too high and the empty ones too low, so the real gap may be much wider than r²SCAN's.", "The ground state's values with spin–orbit coupling are our DFT code's without it, plus the changes that VASP finds in r²SCAN, since our DFT code can't add it with our PAW files that hold 4f electrons in the core.", "r²SCAN+rVV10 can choose the wrong magnetic order, or give one to a crystal that really has none."], "caution": "The crystal's structure or ground state is in some doubt; see the notes after the results.", "values": {"band_gap_eV": 1.66, "gap_type": "direct", "valence_top_at": "Γ", "conduction_bottom_at": "Γ", "least_direct_gap_eV": 1.66, "band_gap_with_spin_orbit_eV": null}, "structure": {"cell": {"a": 8.29, "c": 22.039}, "sites": [["K", "9d", 0.5, 0, 0.5], ["Nd", "9e", 0.5, 0, 0], ["Pa", "3a", 0, 0, 0], ["S", "6c", 0, 0, 0.2635], ["S", "18h", 0.1609, 0.8391, 0.0675]], "relaxed_in": "r²SCAN+rVV10", "starting_structure": "a calculated one from the Alexandria database"}, "ground_state": {"method": "r²SCAN+rVV10", "program": "our DFT code", "energy_above_hull_meV_per_atom": 26, "band_gap_eV": 0.38, "band_gap_with_spin_orbit_eV": 0.31, "magnetic_order_without_4f_moments": "ferromagnetic", "kind_of_order_is_decided_in_this_method": false}, "notes_on_the_results": {"notes": ["Both edges belong to the majority spin.", "HSE06 with spin–orbit coupling isn't set up here for magnets. The change that the coupling makes in VASP's r²SCAN would leave a gap of 1.58 eV, but what it does to this partly filled shell there needn't hold in HSE06.", "The remaining notes are on the crystal's structure and ground state.", "The ground state's moments on protactinium are the spins alone, without the orbital moments that spin–orbit coupling brings. The real moments on protactinium, and their order, may be quite different, or they may vanish.", "The magnetic order is undecided, since the lowest states are too close to rank with confidence. The spins lie 8.3 Å or more apart and hardly couple, so they would be paramagnetic at all but the lowest temperatures.", "The gap depends on the order: in r²SCAN+rVV10 and on the same k-points, another state, with opposed spins and no net moment, has a gap that is 0.06 eV wider.", "The ground state's band edges weren't searched for again with spin–orbit coupling, so its gap with that may be too wide."]}, "run_times": {"this_property": ["Our DFT code, HSE06 single point with band energies, 2 runs (15 atoms, 16 k-points, bands at 3 k-points, spin-polarised): 2.5 to 3.8 min each on 16 vCPUs (Intel Xeon).", "Our DFT code, PBEsol+U single point, 2 runs (15 atoms, 9 k-points, spin-polarised): 14 to 21 s each on 4 vCPUs (Intel Xeon).", "Our DFT code, PBEsol+U search for the lowest filling of the orbitals (15 atoms, 9 k-points, spin-polarised, light settings): 30 s on 4 vCPUs (Intel Xeon).", "Together these used 1.7 vCPU-hours."]}}